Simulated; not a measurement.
{"formula": "Ga3PTe3", "space_group": "Cm", "property": "infrared spectrum", "method": {"name": "r²SCAN+rVV10, from the harmonic vibrations at Γ and the Born charges, with the response to a field in r²SCAN", "program": "dft", "known_error": "In our tests of r²SCAN on 200 measured infrared and Raman lines of 41 crystals, half of the frequencies were within 1.6% and nine in ten within 7%, soft ones worst, but no intensity was compared with a measurement."}, "notes": ["By symmetry, the optical modes are 12A′ + 6A″, seen in both Raman and infrared spectra.", "Only a few kinds of bond are examined in naming a mode's motion, so it may also stretch others.", "The lines are at their harmonic, transverse frequencies. Stability away from Γ wasn't calculated. Intensities are areas, averaged over directions and for a mole of the formula as it's written. A relative one has the largest as 100. Brackets give the direction of the field that is absorbed. Only the main shares of the kinetic energy are given."], "caution": "Some of these results are doubtful; see the notes after them.", "structure": {"cell": {"a": 13.499, "b": 4.046, "c": 7.1, "beta": 99.13}, "sites": [["Ga", "2a", 0, 0, 0], ["Ga", "2a", 0.2455, 0, 0.7589], ["Ga", "2a", 0.4991, 0, 0.5454], ["P", "2a", 0.0657, 0, 0.7087], ["Te", "2a", 0.3092, 0, 0.4418], ["Te", "2a", 0.5778, 0, 0.2153], ["Te", "2a", 0.8051, 0, 0.9905]], "relaxed_in": "r²SCAN+rVV10", "starting_structure": "a calculated one, made by putting other elements into a structure from the Materials Project or the Crystallography Open Database and relaxing it with the learned potential PET-OMat"}, "values": {"infrared_active_lines": 18, "strongest_line_cm-1": null}, "ground_state": {"method": "r²SCAN+rVV10", "program": "dft", "energy_above_hull_meV_per_atom": 43, "magnetic_order": "none"}, "notes_on_the_results": {"notes": ["In r²SCAN+rVV10 the gap is only 0.05 eV, under our limit of 0.1 eV, below which the response to a field may not be converged. So the spectrum's numbers are only as calculated, and none but the number of lines counts as a value.", "The second strongest line, at 347 cm⁻¹, is 90% as strong as the strongest, so a small error could make them change places.", "The Born charges, as means over directions and each element's atoms, are 2.45 for Ga, −2.46 for P and −1.63 for Te. A line's dipole needn't follow from the mean Born charges, since their principal values run from −2.55 to −0.38 for Te.", "The highest longitudinal wave lies at 359 cm⁻¹.", "Spin–orbit coupling closes the gap in r²SCAN+rVV10, so these values, which leave it out, may be far off.", "The remaining notes are on the crystal's structure and ground state.", "Another structure of this formula, one built by analogy in space group Pmn2_1, lies 9 meV per atom below the crystal.", "In r²SCAN+rVV10, a gap as narrow as this crystal's is often half the real one, or less."]}, "run_times": {"this_property": ["r²SCAN+rVV10 finite-difference Γ-point phonons with their ground state (7 atoms, 225 k-points): 3.2 min on 16 vCPUs (Intel Xeon).", "r²SCAN DFPT permittivity and Born charges with their ground state (7 atoms, 225 k-points, 450-point k-mesh for the density and further k-points of its own for the field's response): 69 s on 16 vCPUs (AMD EPYC).", "Together these used 70 vCPU-minutes."]}}